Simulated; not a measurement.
{"formula": "CaAuBi", "space_group": "F-43m", "property": "band gap", "method": {"name": "HSE06, without phonons or spin–orbit coupling, but for the values that name the coupling", "program": "dft", "known_error": "In our tests HSE06 closed several narrow gaps, of up to 0.3 eV, and an optical one of 0.75 eV. A zero can also be false where the real crystal has a lower symmetry."}, "caution": "The crystal's structure or ground state is in some doubt; see the notes after the results.", "values": {"band_gap_eV": 0.0, "band_gap_with_spin_orbit_eV": 0.0}, "structure": {"cell": {"a": 6.866}, "sites": [["Ca", "4a", 0, 0, 0], ["Au", "4c", 0.25, 0.25, 0.25], ["Bi", "4b", 0.5, 0.5, 0.5]], "relaxed_in": "r²SCAN+rVV10", "starting_structure": "a measured one from the Crystallography Open Database"}, "ground_state": {"method": "r²SCAN+rVV10", "program": "dft", "energy_above_hull_meV_per_atom": 0, "band_gap_eV": 0.0, "band_gap_with_spin_orbit_eV": 0.0, "magnetic_order": "none"}, "notes_on_the_results": {"notes": ["The valence and conduction bands overlap, by at least 0.15 eV.", "When HSE06 is made self-consistent with spin–orbit coupling, any gap is still under 0.05 eV.", "The remaining notes are on the crystal's structure and ground state.", "Learned potentials relaxed some other structures of this formula and put them higher, and DFT didn't calculate them, so one may still be lower."]}, "run_times": {"this_property": ["HSE06 single point with band energies (3 atoms, 6×6×6 k-mesh, bands at 2 k-points): 25 s on 16 vCPUs (AMD EPYC).", "HSE06+SOC single point with band energies (3 atoms, 6×6×6 k-mesh, bands at 1 k-point): 34 s on 16 vCPUs (AMD EPYC).", "Together these used 16 vCPU-minutes."]}}